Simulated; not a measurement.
{"material": "AlN with Ca on 25% of the cation sites and Ge on 25% of the cation sites, stress-free", "series": ["AlN with 12 Ca on cation sites and 12 X on cation sites, in a cell of 48 formula units, stress-free: the element X changes", "AlN with 12 X on cation sites and 12 Ge on cation sites, in a cell of 48 formula units, stress-free: the element X changes", "AlN with n Ca on cation sites and n Ge on cation sites, in a cell of 48 formula units, stress-free: the number n changes"], "method": "Plane-wave PAW DFT in our DFT code, with static nuclei, in a neutral periodic cell of 48 formula units, Al24Ca12Ge12N48. Structures were searched with the learned potential PET-MAD, which also proposed the steps, and relaxed on r²SCAN+rVV10's forces at the k-point (¼, ¼, ¼). Values in r²SCAN, PBEsol and LDA are each relaxed again in that functional, on its own lattice, and HSE06's are single points on the r²SCAN+rVV10 structures. Energies, gaps and charges are taken on four k-points that include Γ, after a search for lower electronic states, which also tries spin in the main method, and in the others if the gap is narrow. A gap is between the last filled and the first empty level there, a defect's included. The smooth cutoff is centred at 570 eV, or 510 eV in HSE06. The cell's size and c/a are free, and it keeps its hexagonal shape. The cations are in one fixed quasi-random arrangement. Coordinations are Hoppe's effective ones, with their weighted bond lengths. The dopants' and vacancies' sites aren't searched again in the reversed state, so it can differ in energy. Uniform reversal is a climbing elastic band on which the columns of atoms along c are held in step. The atoms are otherwise free. A barrier is its top over the starting state. That top wasn't tested for a second unstable direction, so a lower way may lie beside it. The polarisation is half the charge that a reversal moves along c, by Berry phases. Those phases, and the images' and the reversed state's energies, are at (¼, ¼, ¼). The steepest slope is the field along c at which the band's own path would run downhill throughout. Nothing is relaxed in a field, so it only estimates the intrinsic coercive field. Real films switch by nuclei and moving walls, at lower fields. The free path holds no atoms, and its barrier depends on the cell's size. It was searched with PET-MAD, on which its way between the saddles rests. The other methods have only the saddle that is highest in the main one.", "known_errors": ["The checks against measurements give mean differences, for r²SCAN+rVV10 unless another method is named. Our marks were set beforehand. A value's is in brackets, and changes between compositions or stresses have to be within 50% of their size, with 80% going the right way.", "The polarisation, against the remanent one of AlScN, AlBN, AlYN, AlGdN, GaScN and ZnMgO films: 7% off on 15 values (mark 10%); the changes are 37% off; 6 of 6 go the right way. This met our marks.", "The steepest slope of a uniform reversal's energy against its polarisation, in stress-free cells, against alloy films' coercive fields: 4.0 times as large on 9 values (mark 50%). This missed our marks. In clamped AlScN it's 6 times. Films switch by nuclei and moving walls.", "That slope's relative changes, against those of coercive fields: the changes are 39% off; 12 of 14 go the right way. This met our marks.", "Barriers have no measured values. Other dopants weren't checked, nor the effects of vacancies.", "VASP's r²SCAN+rVV10 differs by 1% on 6 barriers (of 228 meV per formula unit on average).", "In undoped crystals, on 24 barriers (of 409 meV per formula unit on average), the differences from the RPA are 3% for r²SCAN+rVV10, 4% for r²SCAN, 8% for PBEsol, 4% for LDA and 2% for HSE06.", "The free path is searched twice, the second time harder, and the lower sound one is kept. ", "Our DFT code warns that the Berry phases' mesh is coarse, but 2×2×4 k-points changed 7 polarisations by 0.2% at most.", "Another quasi-random arrangement of the dopants changed 12 uniform barriers by 4% on average, and 19 meV per formula unit at most."], "starting_state": {"r²SCAN+rVV10": {"a_A": 3.279, "c_A": 5.185, "c_over_a": 1.581, "mean_u": 0.3855, "least_and_most_buckling_of_a_column_A": [0.19, 0.82], "volume_per_cation_site_A3": 24.14, "by_element": {"Al": {"coordination": 3.8, "bond_A": 1.903, "bader_charge_e": 2.49}, "Ca": {"coordination": 4.1, "bond_A": 2.285, "bader_charge_e": 1.45}, "Ge": {"coordination": 3.7, "bond_A": 1.87, "bader_charge_e": 2.0}, "N": {"coordination": 3.2, "bond_A": 1.909, "bader_charge_e": -2.11}}}, "gap_eV": {"r²SCAN+rVV10": 1.6, "HSE06": 2.42}}, "uniform_reversal": {"by the layered hexagonal structure": {"motion": "Each buckled layer flattens, and buckles the other way.", "barrier_meV_per_formula_unit": {"r²SCAN+rVV10": 297.1, "r²SCAN": 307.1, "PBEsol": 249.3, "LDA": 245.4, "HSE06": 303.8}, "polarisation_uC_per_cm2": {"r²SCAN+rVV10": 119.0, "r²SCAN": 118.6, "PBEsol": 118.3, "LDA": 120.2}, "steepest_slope_as_a_field_there_and_back_MV_per_cm": {"r²SCAN+rVV10": [35.6, 32.9], "r²SCAN": [36.7, 35.4], "PBEsol": [30.6, 28.1], "LDA": [30.6, 28.3]}, "reversed_state's_energy_meV_per_formula_unit": {"r²SCAN+rVV10": 8.6, "r²SCAN": 9.4, "PBEsol": 7.7, "LDA": 6.3}, "r²SCAN+rVV10": {"anions'_mean_travel_against_the_cations_A": 1.182, "effective_charge_of_an_anion_over_that_travel_e": -3.03, "images": {"charge_switched_uC_per_cm2": [0.0, 4.4, 12.0, 24.6, 44.7, 74.2, 111.5, 157.3, 191.2, 211.9, 224.7, 232.8, 237.9], "energy_meV_per_formula_unit": [0.0, 10.5, 47.7, 114.4, 197.8, 269.4, 296.9, 265.1, 196.0, 119.2, 56.9, 20.1, 8.6], "largest_force_left_eV_per_A": 0.06}}, "top": {"r²SCAN+rVV10": {"a_A": 3.459, "c_A": 4.447, "c_over_a": 1.285, "mean_u": 0.4945, "least_and_most_buckling_of_a_column_A": [-0.01, 0.06], "volume_per_cation_site_A3": 23.04, "by_element": {"Al": {"coordination": 4.1, "bond_A": 1.956, "bader_charge_e": 2.5}, "Ca": {"coordination": 4.8, "bond_A": 2.28, "bader_charge_e": 1.42}, "Ge": {"coordination": 3.8, "bond_A": 1.91, "bader_charge_e": 2.01}, "N": {"coordination": 3.6, "bond_A": 1.966, "bader_charge_e": -2.1}}}, "gap_eV": {"r²SCAN+rVV10": 1.21, "HSE06": 2.02}}}}, "lowest_free_path_found": {"search": "PET-MAD relaxed 10 paths, towards 1 reversed state. The one that was kept, by its r²SCAN+rVV10 top, began as the route by the layered hexagonal structure, taken by single columns. It has 19 high summits in PET-MAD, of which r²SCAN+rVV10 refined 2.", "barrier_meV_per_formula_unit": {"r²SCAN+rVV10": 42.5, "r²SCAN": 41.6, "PBEsol": 38.9, "LDA": 40.4, "HSE06": 41.5}, "PET-MAD": {"deepest_well_on_the_way_under_both_polar_states_meV_per_formula_unit": 7}, "r²SCAN+rVV10": {"barrier_eV_per_cell": 2.04, "barrier_over_the_lowest_uniform_one": 0.14, "columns_at_the_top": {"under a fifth of the way": 21, "on their way": 2, "over four fifths of the way": 1}}, "top": {"r²SCAN+rVV10": {"a_A": 3.286, "c_A": 5.189, "c_over_a": 1.579, "mean_u": 0.408, "least_and_most_buckling_of_a_column_A": [-0.71, 0.82], "volume_per_cation_site_A3": 24.25, "by_element": {"Al": {"coordination": 3.8, "bond_A": 1.902, "bader_charge_e": 2.49}, "Ca": {"coordination": 4.1, "bond_A": 2.29, "bader_charge_e": 1.45}, "Ge": {"coordination": 3.7, "bond_A": 1.874, "bader_charge_e": 1.99}, "N": {"coordination": 3.2, "bond_A": 1.907, "bader_charge_e": -2.1}}}, "gap_eV": {"r²SCAN+rVV10": 1.46, "HSE06": 2.27}}}, "changes": {"from": "AlN, stress-free", "the barrier to uniform reversal by the layered hexagonal structure, in meV per formula unit": {"r²SCAN+rVV10": 70.9, "r²SCAN": 72.3, "PBEsol": 54.8, "LDA": 51.3, "HSE06": 80.2, "methods_agree_on_the_sign": "yes"}, "the barrier on the lowest free path found, in meV per formula unit": {"r²SCAN+rVV10": -52.5, "r²SCAN": -49.8, "PBEsol": -53.6, "LDA": -55.6, "HSE06": -50.5, "methods_agree_on_the_sign": "yes"}, "the polarisation that reverses by the layered hexagonal structure, in μC/cm²": {"r²SCAN+rVV10": -16.0, "r²SCAN": -16.1, "PBEsol": -15.5, "LDA": -15.8, "methods_agree_on_the_sign": "yes"}}, "r²SCAN+rVV10_structure_at_the_top_by_the_layered_hexagonal_structure": {"cell_A": [[10.378, 0.0, 0.0], [0.0, 11.984, 0.0], [0.0, 0.0, 8.894]], "fractional_positions": {"Al": "0.9931 0.9986 0.9912; 0.1610 0.2492 0.9709; 0.9877 0.9947 0.4553; 0.1657 0.2474 0.4670; 0.9929 0.1679 0.7201; 0.1454 0.4073 0.7158; 0.9886 0.6577 0.2385; 0.9927 0.4973 0.4777; 0.9843 0.6574 0.7064; 0.3496 0.1773 0.2276; 0.5126 0.4166 0.2297; 0.5058 0.2544 0.4845; 0.5144 0.9272 0.2247; 0.5192 0.9135 0.7235; 0.8382 0.2588 0.9548; 0.6798 0.9980 0.4700; 0.8404 0.2497 0.4864; 0.6806 0.1674 0.7044; 0.8321 0.4183 0.7051; 0.6718 0.4976 0.9597; 0.8284 0.9194 0.2141; 0.6673 0.5032 0.4893; 0.8297 0.7581 0.4725; 0.6776 0.6708 0.7163", "Ca": "0.9950 0.1689 0.2198; 0.1589 0.4187 0.2203; 0.1790 0.9060 0.2239; 0.1587 0.9206 0.7221; 0.3370 0.0013 0.9735; 0.3413 0.0020 0.4703; 0.3379 0.1709 0.7198; 0.5050 0.4219 0.7228; 0.3275 0.4877 0.9707; 0.3352 0.6696 0.7136; 0.6620 0.0173 0.9751; 0.8292 0.7471 0.9743", "Ge": "0.9927 0.4941 0.9634; 0.1565 0.7438 0.9611; 0.1485 0.7489 0.4878; 0.5142 0.2605 0.9577; 0.4970 0.7431 0.9753; 0.3328 0.6568 0.2363; 0.3276 0.4799 0.4818; 0.5111 0.7527 0.4734; 0.6683 0.1775 0.2387; 0.8187 0.4217 0.2402; 0.6659 0.6614 0.2315; 0.8330 0.9229 0.7333", "N": "0.9836 0.9863 0.2234; 0.1869 0.2395 0.2077; 0.9979 0.1667 0.4817; 0.1511 0.4132 0.4771; 0.9710 0.0116 0.7087; 0.1428 0.2523 0.7228; 0.9929 0.1645 0.9549; 0.1323 0.4072 0.9496; 0.9638 0.5041 0.2285; 0.1613 0.7084 0.2322; 0.9877 0.6618 0.4682; 0.1376 0.8991 0.4685; 0.9872 0.4989 0.7064; 0.1366 0.7302 0.7109; 0.0132 0.6476 0.9708; 0.1365 0.8936 0.9714; 0.3743 0.0196 0.2220; 0.5168 0.2567 0.2367; 0.3380 0.1985 0.4583; 0.5086 0.4211 0.4611; 0.3675 0.9805 0.7242; 0.5330 0.2449 0.7053; 0.3512 0.2037 0.9829; 0.5270 0.4127 0.9921; 0.3563 0.5034 0.2471; 0.5019 0.7323 0.2374; 0.3347 0.6797 0.4569; 0.5352 0.9007 0.4437; 0.3046 0.4841 0.6949; 0.5315 0.7572 0.7105; 0.3285 0.6818 0.9916; 0.5175 0.8870 0.9986; 0.6768 0.0159 0.2363; 0.8134 0.2713 0.2220; 0.6790 0.1674 0.4691; 0.8272 0.4165 0.4752; 0.6743 0.0007 0.7004; 0.8339 0.2579 0.7149; 0.6746 0.1982 0.9695; 0.8334 0.4239 0.9649; 0.6691 0.5047 0.2304; 0.8231 0.7464 0.2362; 0.6678 0.6641 0.4644; 0.8312 0.9131 0.4668; 0.6914 0.5169 0.7142; 0.8325 0.7539 0.7025; 0.6389 0.6503 0.9766; 0.8413 0.9258 0.9704"}}, "run_times": ["one route's r²SCAN+rVV10 relaxations and elastic bands in our DFT code, with starts and steps from PET-MAD (96 atoms): 859 s on 8 vCPUs (AMD EPYC 9755).", "a search for paths with PET-MAD, and its r²SCAN+rVV10 saddles in our DFT code, 2 runs (96 atoms): 2,371 to 7,309 s each on 16 vCPUs (AMD EPYC 9755, Intel Xeon 6975P-C).", "r²SCAN+rVV10 single points in our DFT code, with a search for lower electronic states and Bader charges (96 atoms): 789 s on 8 vCPUs (AMD EPYC 9755).", "the phases, bands and saddle relaxed again in r²SCAN, in our DFT code, with steps from PET-MAD (96 atoms): 1,237 s on 8 vCPUs (AMD EPYC 9755).", "r²SCAN single points in our DFT code, with a search for lower electronic states (96 atoms): 166 s on 8 vCPUs (AMD EPYC 9755).", "the phases, bands and saddle relaxed again in PBEsol, in our DFT code, with steps from PET-MAD (96 atoms): 544 s on 8 vCPUs (AMD EPYC 9755).", "PBEsol single points in our DFT code, with a search for lower electronic states (96 atoms): 85 s on 8 vCPUs (AMD EPYC 9755).", "the phases, bands and saddle relaxed again in LDA, in our DFT code, with steps from PET-MAD (96 atoms): 448 s on 8 vCPUs (AMD EPYC 9755).", "LDA single points in our DFT code, with a search for lower electronic states (96 atoms): 74 s on 8 vCPUs (AMD EPYC 9755).", "HSE06 single points in our DFT code, with a search for lower electronic states (96 atoms): 65 s on one H100.", "r²SCAN+rVV10 single points in our DFT code, with a search for lower electronic states and Berry phases (96 atoms): 218 s on 8 vCPUs (AMD EPYC 9755).", "r²SCAN single points in our DFT code, with a search for lower electronic states and Berry phases (96 atoms): 213 s on 8 vCPUs (AMD EPYC 9755).", "PBEsol single points in our DFT code, with a search for lower electronic states and Berry phases (96 atoms): 182 s on 8 vCPUs (AMD EPYC 9755).", "LDA single points in our DFT code, with a search for lower electronic states and Berry phases (96 atoms): 165 s on 8 vCPUs (AMD EPYC 9755)."]}